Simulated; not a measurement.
{"material": "amorphous SiO₂/largely crystalline HfO₂ with an oxide layer of 75% Rb and 25% Ti", "family": "dipole layers between amorphous silica and largely crystalline hafnia", "design": {"dopant": "Ti", "codopant": "Rb", "share": 75}, "added_cations_1e14_per_cm2": {"Rb": 5.44, "Ti": 1.81}, "method": "Learned potentials made this structure. NEP89 quenched the two films, and PET-MAD relaxed them, and then, with every mass set to 25 u, melted the middle of the stack at 5000 K, held it at 3200 K for 4.5 ps, cooled it to 1400 K in 9 ps and then to 100 K, and relaxed it. r²SCAN at 500 eV (PAW, Γ point, dipole correction) then relaxed it for up to 12 steps, towards 0.12 eV/Å. Atoms tagged 0 stayed where the potentials put them, and those tagged 2 moved as one body. The undoped stacks' and crystalline oxides' values were calculated beforehand in the DFT code, with the same PAW files. A threshold shift is the vacuum step of a blank, which is the same stack with a layer of HfO₂, less this stack's.", "check_against_measurements": "This method missed its check: for six elements, differences between mean shifts were 0.32 V off, where 0.25 was allowed and predicting no change gives 0.44. That supports a large change's direction, and not its size. The other quantities are unchecked. No measured shift was compared for Rb. Measured with Ti alone, in other stacks: about +0.25 V for 1 nm of its oxide (Maeng et al., Applied Physics Letters 96, 082905, 2010).", "limits": "There is no silicon channel, gate metal or fixed charge, and the layer was put at the interface by hand. The potentials have no explicit long-range electrostatics. PET-MAD's energies favour large dipoles more than r²SCAN's do, so it probably exaggerates differences between layers. The slab's free faces can set its gap. The melt's height is fixed by an assumed volume for each oxide, which the added thickness mostly repeats.", "note": "This is one small glass. Its step scatters from glass to glass by 0.6 to 1.2 V, depending on the layer, so only the mean of many is a prediction. A state's shares are as the DFT code divides it among the atoms, and another division would give other shares.", "zero_of_the_shifts": "The blank only adds HfO₂ to HfO₂, which should shift nothing, yet its vacuum step lies 0.26 ± 0.05 V from that of the stack with no layer, for an unknown cause. So the zero of these shifts is unsure by about that much, and those from the blank were mostly more negative than the measured ones.", "threshold_shift_of_all_cells_V": {"mean": -1.564, "standard_error": 0.106, "cells": 126, "mean_from_the_stack_with_no_layer": -1.302}, "r2SCAN": {"vacuum_step_hafnia_less_silica_eV": 1.621, "slab_gap_eV": 2.793, "highest_filled_state_shares": {"O": 0.95, "Si": 0.0, "Hf": 0.04, "Rb": 0.01, "Ti": 0.0}, "lowest_empty_state_shares": {"O": 0.71, "Si": 0.28, "Hf": 0.0, "Rb": 0.01, "Ti": 0.0}, "threshold_shift_V": -3.451, "largest_force_left_eV_per_angstrom": 0.041, "dopants": {"Rb": {"effective_coordination_number": 6.24, "oxygen_bond_angstrom": 2.906, "share_of_its_oxygens_on_Si": 0.55, "share_of_its_oxygens_on_Hf": 0.42}, "Ti": {"effective_coordination_number": 4.65, "oxygen_bond_angstrom": 1.893, "share_of_its_oxygens_on_Si": 0.12, "share_of_its_oxygens_on_Hf": 0.75}}, "Si_O_Si_bridges": 46, "oxygens_on_one_Si": 4, "O_O_bonds": 0}, "structure_from_the_learned_potentials": {"cell_angstrom": [10.5, 10.5, 29.0], "elements": "O O Si O O Si O O O O Si Si O Si O O Si Si Si O Si O O O Si Si O O O O Si Si O O O O Si O O O O O Si O Si Si O Si O O O O Si O O O O O O O O Si O Si Si Si O O Si O O O O O Hf O O O O O O Hf Hf Hf Hf O Hf Hf O O O O O O O Hf O Hf O O O O O O Hf O Hf Hf O O Hf O Hf O O O O O Hf Hf Hf O O Hf O O O Hf O O O Hf Hf O O Hf O O O O Hf Hf O O O Rb Ti O Ti O Rb O Rb Rb Rb Rb O O O", "tags": "100111001101111001110010100101000110100000010100001100010110011111110101211221212111122111112222212112211222112221221111111122221112212212112222111111111111111", "positions_angstrom": [[9.64, 6.725, 12.26], [4.109, 6.675, 7.263], [1.584, 4.051, 7.787], [9.472, 9.328, 11.713], [6.848, 5.752, 11.251], [1.662, 4.017, 10.822], [2.352, 7.379, 5.51], [8.678, 5.124, 7.404], [3.873, 1.651, 10.172], [8.819, 3.468, 9.512], [1.629, 8.667, 6.231], [10.24, 5.246, 12.623], [1.016, 8.476, 13.087], [1.124, 9.108, 9.285], [6.499, 0.299, 11.913], [1.655, 8.47, 7.857], [7.398, 9.168, 8.32], [5.404, 9.634, 11.535], [9.183, 10.275, 10.469], [5.896, 8.166, 11.936], [3.836, 0.393, 6.088], [2.869, 3.189, 7.319], [8.556, 7.196, 17.646], [0.127, 3.354, 7.622], [5.702, 6.573, 12.157], [7.943, 5.652, 6.04], [7.91, 9.407, 5.22], [0.806, 8.004, 10.413], [6.96, 10.434, 7.399], [4.519, 6.143, 11.013], [5.672, 6.67, 7.683], [6.789, 10.482, 5.779], [5.194, 10.15, 5.538], [2.332, 10.138, 9.654], [6.105, 0.805, 14.644], [5.534, 3.272, 6.445], [0.055, 8.071, 11.935], [0.074, 8.82, 5.743], [6.182, 8.06, 8.379], [6.534, 6.389, 6.352], [7.602, 4.289, 5.167], [2.514, 9.981, 5.836], [3.943, 3.288, 6.089], [4.886, 9.821, 9.982], [9.007, 8.393, 5.945], [5.537, 0.831, 13.212], [3.984, 0.674, 7.694], [2.973, 6.073, 6.257], [8.116, 2.613, 7.07], [3.692, 1.853, 5.335], [0.642, 2.735, 10.75], [1.966, 4.407, 9.307], [9.042, 3.619, 7.918], [3.614, 4.779, 5.435], [7.008, 1.477, 5.134], [4.36, 10.17, 12.704], [8.846, 6.849, 5.393], [2.937, 3.553, 11.674], [0.997, 5.234, 11.573], [8.65, 8.45, 7.544], [5.913, 5.393, 8.651], [3.743, 0.292, 9.302], [10.321, 10.127, 9.296], [9.534, 2.89, 10.886], [4.266, 2.766, 11.289], [5.656, 5.236, 10.251], [9.277, 3.945, 12.092], [5.331, 3.679, 10.484], [7.038, 2.917, 5.904], [7.798, 9.762, 9.746], [1.665, 5.462, 7.009], [4.902, 2.253, 12.664], [0.386, 6.038, 23.859], [5.591, 3.58, 16.506], [2.293, 3.978, 19.64], [8.026, 7.78, 21.85], [5.305, 0.784, 22.046], [8.359, 0.778, 18.45], [8.07, 2.528, 23.805], [1.44, 2.139, 19.734], [0.38, 2.539, 23.864], [8.639, 7.951, 19.609], [0.059, 5.886, 18.239], [5.059, 2.74, 18.272], [4.638, 6.207, 18.522], [0.378, 9.541, 23.866], [6.778, 4.279, 23.432], [2.187, 8.011, 19.733], [7.391, 5.164, 15.49], [1.521, 10.038, 19.364], [0.204, 7.828, 18.957], [4.057, 6.216, 20.332], [8.026, 4.277, 21.847], [8.07, 9.525, 23.811], [5.305, 4.284, 22.042], [1.528, 7.79, 23.437], [0.055, 0.786, 22.048], [10.308, 0.881, 19.254], [2.776, 7.796, 21.85], [3.813, 9.422, 20.284], [3.494, 5.154, 15.394], [8.026, 0.776, 21.852], [5.305, 7.787, 22.044], [9.112, 5.977, 20.17], [3.146, 0.723, 19.7], [0.053, 7.789, 22.05], [4.19, 2.535, 22.331], [6.776, 7.78, 23.435], [5.277, 0.725, 18.888], [6.586, 5.43, 18.852], [1.526, 0.789, 23.44], [8.075, 6.024, 23.805], [9.441, 2.534, 22.334], [3.952, 2.642, 20.201], [5.629, 2.532, 23.859], [2.821, 9.541, 23.81], [3.285, 7.634, 18.148], [6.681, 2.723, 19.488], [8.072, 4.114, 19.742], [1.858, 1.335, 16.465], [1.572, 4.69, 15.688], [9.358, 2.59, 20.21], [1.244, 4.17, 17.756], [7.062, 0.42, 19.774], [2.777, 4.287, 21.846], [2.826, 6.039, 23.801], [2.824, 2.542, 23.808], [9.443, 6.033, 22.333], [2.31, 10.312, 15.493], [1.488, 5.838, 19.753], [0.697, 6.346, 16.459], [9.439, 9.536, 22.337], [6.775, 0.779, 23.437], [6.931, 8.952, 19.422], [5.633, 6.033, 23.856], [4.193, 6.036, 22.328], [3.823, 4.415, 18.338], [0.055, 4.284, 22.048], [8.872, 4.548, 17.894], [9.38, 9.725, 20.267], [1.531, 4.287, 23.435], [4.189, 9.536, 22.335], [5.628, 9.532, 23.863], [2.776, 0.793, 21.853], [3.336, 1.657, 17.771], [10.306, 8.816, 15.813], [7.53, 5.762, 17.159], [5.635, 6.474, 16.666], [5.384, 5.124, 15.409], [0.149, 0.939, 17.325], [8.266, 2.308, 15.852], [9.01, 1.339, 10.955], [5.159, 9.594, 16.672], [3.147, 7.896, 14.435], [1.678, 0.68, 12.904], [6.63, 1.757, 9.322], [0.281, 5.022, 14.097], [1.512, 2.76, 15.183], [5.458, 6.077, 13.64]]}, "structure_after_r2SCAN": {"cell_angstrom": [10.5, 10.5, 29.0], "elements": "O O Si O O Si O O O O Si Si O Si O O Si Si Si O Si O O O Si Si O O O O Si Si O O O O Si O O O O O Si O Si Si O Si O O O O Si O O O O O O O O Si O Si Si Si O O Si O O O O O Hf O O O O O O Hf Hf Hf Hf O Hf Hf O O O O O O O Hf O Hf O O O O O O Hf O Hf Hf O O Hf O Hf O O O O O Hf Hf Hf O O Hf O O O Hf O O O Hf Hf O O Hf O O O O Hf Hf O O O Rb Ti O Ti O Rb O Rb Rb Rb Rb O O O", "tags": "100111001101111001110010100101000110100000010100001100010110011111110101211221212111122111112222212112211222112221221111111122221112212212112222111111111111111", "positions_angstrom": [[9.446, 6.765, 11.958], [4.109, 6.675, 7.263], [1.584, 4.051, 7.787], [9.518, 9.394, 11.687], [6.62, 5.721, 11.347], [1.555, 4.049, 10.858], [2.352, 7.379, 5.51], [8.678, 5.124, 7.404], [3.746, 1.68, 10.144], [8.764, 3.468, 9.483], [1.629, 8.667, 6.231], [9.956, 5.324, 12.541], [0.98, 8.304, 12.994], [1.096, 9.119, 9.259], [6.487, 0.33, 11.898], [1.655, 8.47, 7.857], [7.398, 9.168, 8.32], [5.376, 9.688, 11.514], [9.179, 10.302, 10.438], [5.848, 8.205, 11.809], [3.836, 0.393, 6.088], [2.869, 3.189, 7.319], [7.986, 7.761, 17.436], [0.127, 3.354, 7.622], [5.426, 6.664, 12.063], [7.943, 5.652, 6.04], [7.91, 9.407, 5.22], [0.733, 7.982, 10.316], [6.96, 10.434, 7.399], [4.373, 6.259, 10.788], [5.672, 6.67, 7.683], [6.789, 10.482, 5.779], [5.194, 10.15, 5.538], [2.318, 10.116, 9.644], [6.058, 0.912, 14.6], [5.534, 3.272, 6.445], [-0.008, 8.033, 11.837], [0.074, 8.82, 5.743], [6.182, 8.06, 8.379], [6.534, 6.389, 6.352], [7.602, 4.289, 5.167], [2.514, 9.981, 5.836], [3.943, 3.288, 6.089], [4.893, 9.901, 9.948], [9.007, 8.393, 5.945], [5.503, 0.895, 13.168], [3.984, 0.674, 7.694], [2.973, 6.073, 6.257], [8.116, 2.613, 7.07], [3.692, 1.853, 5.335], [0.554, 2.754, 10.742], [1.888, 4.419, 9.328], [9.042, 3.619, 7.918], [3.614, 4.779, 5.435], [7.008, 1.477, 5.134], [4.329, 10.234, 12.665], [8.846, 6.849, 5.393], [2.844, 3.58, 11.684], [0.852, 5.202, 11.667], [8.65, 8.45, 7.544], [5.913, 5.393, 8.651], [3.707, 0.31, 9.298], [10.314, 10.168, 9.253], [9.451, 2.898, 10.869], [4.158, 2.8, 11.252], [5.534, 5.262, 10.224], [9.088, 3.961, 12.016], [5.16, 3.711, 10.377], [7.038, 2.917, 5.904], [7.796, 9.765, 9.737], [1.665, 5.462, 7.009], [4.884, 2.301, 12.575], [-0.266, 6.636, 23.683], [5.06, 3.966, 16.347], [1.69, 4.545, 19.484], [7.375, 8.378, 21.674], [4.654, 1.382, 21.869], [7.76, 1.424, 18.242], [7.419, 3.126, 23.628], [0.831, 2.712, 19.538], [-0.271, 3.137, 23.688], [8.071, 8.538, 19.421], [-0.521, 6.47, 18.034], [4.47, 3.249, 18.157], [4.054, 6.739, 18.359], [-0.273, 10.139, 23.689], [6.127, 4.877, 23.256], [1.622, 8.567, 19.531], [6.843, 5.639, 15.349], [0.917, 10.609, 19.155], [-0.39, 8.414, 18.75], [3.412, 6.828, 20.14], [7.375, 4.875, 21.67], [7.419, 10.123, 23.634], [4.654, 4.882, 21.866], [0.877, 8.388, 23.26], [-0.596, 1.384, 21.872], [9.718, 1.465, 19.053], [2.124, 8.394, 21.673], [3.193, 9.978, 20.096], [2.96, 5.531, 15.28], [7.374, 1.374, 21.676], [4.654, 8.385, 21.868], [8.508, 6.568, 19.986], [2.531, 1.277, 19.538], [-0.598, 8.387, 21.873], [3.539, 3.133, 22.155], [6.125, 8.378, 23.259], [4.711, 1.283, 18.783], [6.0, 6.009, 18.682], [0.875, 1.387, 23.263], [7.424, 6.622, 23.629], [8.79, 3.132, 22.157], [3.326, 3.218, 20.022], [4.978, 3.13, 23.683], [2.17, 10.139, 23.633], [2.729, 8.191, 17.929], [6.08, 3.306, 19.366], [7.476, 4.699, 19.585], [1.317, 1.744, 16.297], [1.056, 5.103, 15.628], [8.743, 3.172, 20.031], [0.623, 4.678, 17.611], [6.532, 1.022, 19.622], [2.125, 4.885, 21.67], [2.175, 6.637, 23.624], [2.172, 3.14, 23.632], [8.792, 6.631, 22.157], [1.708, 10.708, 15.302], [0.902, 6.425, 19.53], [0.211, 6.856, 16.271], [8.788, 10.134, 22.16], [6.124, 1.377, 23.26], [6.388, 9.554, 19.162], [4.981, 6.631, 23.68], [3.542, 6.634, 22.151], [3.234, 4.957, 18.165], [-0.596, 4.882, 21.872], [8.296, 5.122, 17.734], [8.742, 10.347, 20.075], [0.88, 4.885, 23.258], [3.538, 10.134, 22.158], [4.977, 10.13, 23.686], [2.125, 1.391, 21.676], [2.776, 2.146, 17.594], [9.692, 9.271, 15.554], [6.962, 6.311, 16.991], [5.04, 6.927, 16.474], [4.836, 5.483, 15.302], [-0.435, 1.473, 17.115], [7.892, 2.904, 15.75], [8.942, 1.35, 10.906], [4.972, 10.021, 16.727], [2.77, 8.285, 14.884], [1.569, 0.627, 12.753], [6.574, 1.782, 9.342], [-0.318, 5.274, 14.087], [1.101, 3.185, 15.027], [4.931, 6.265, 13.487]]}, "run_times": ["melt and quench of 2 cells with the learned potential PET-MAD, 64 runs (159 atoms): 2,963 to 5,869 s each on 4 vCPUs (AMD EPYC, Intel Xeon).", "r²SCAN relaxation, 126 runs (159 atoms): 98 to 1,283 s each on 16 vCPUs (AMD EPYC, Intel Xeon).", "HSE06 single point, 4 runs (159 atoms): 597 to 708 s each on 16 vCPUs (AMD EPYC)."]}